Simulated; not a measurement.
{"formula": "Ag(IO3)2", "space_group": "P2_1", "property": "magnetic ordering temperature, exchange couplings and magnons", "method": {"name": "r²SCAN fit to collinear orders' energies, with a classical Monte Carlo", "program": "The DFT code and UppASD 6.0.2", "known_error": "Our tests had too few crystals with such spins to give its error."}, "notes": ["These values belong to the calculated collinear order, which may well not be the real one, and another order would have others.", "The couplings are from the energies of collinear orders, with the relaxed crystal held. 16 runs were made, in cells of up to 36 atoms. The k-meshes have 36 to 60 points.", "The Curie–Weiss temperature is much rougher than an ordering temperature, and can have the wrong sign where couplings compete.", "With the same couplings, quantum spins S would have mean-field and Curie–Weiss temperatures (S + 1)/S times as large as these classical ones.", "The values leave out spin–orbit coupling.", "The remaining notes are on the crystal's structure and ground state.", "r²SCAN can choose the wrong magnetic order, or give one to a crystal that really has none."], "caution": "Some of these results are doubtful; see the notes after them.", "values": {"neel_temperature_K": null}, "structure": {"cell": {"a": 5.91, "b": 4.908, "c": 9.898, "beta": 97.13}, "sites": [["Ag", "2a", 0.2228, 0, 0.2443], ["I", "2a", 0.2634, 0.5984, 0.5719], ["I", "2a", 0.2623, 0.0809, 0.9049], ["O", "2a", 0.0255, 0.8037, 0.6089], ["O", "2a", 0.1122, 0.3223, 0.7816], ["O", "2a", 0.1488, 0.2169, 0.0553], ["O", "2a", 0.354, 0.7984, 0.4313], ["O", "2a", 0.4638, 0.7461, 0.0833], ["O", "2a", 0.473, 0.7439, 0.7057]], "relaxed_in": "r²SCAN", "starting_structure": "a guess, made by putting other elements into another crystal's structure, and relaxing or resizing it with learned potentials"}, "ground_state": {"method": "r²SCAN", "program": "dft", "energy_above_hull_meV_per_atom": 24, "magnetic_order": "antiferromagnetic"}, "notes_on_the_results": {"notes": ["The fit is too poor for any of the figures below to be given as a value. Such a misfit comes from couplings of more than two spins, from orbitals that are filled differently in different orders, or from longer couplings than could be fitted.", "They are fitted to E = −Σ J e·e over pairs of unit vectors, so a positive J favours parallel spins. There are 7 couplings, out to 7.7 Å, which take in those of longer bonds. Of the couplings, 3 are too small to tell from none, and taken as none. The fit has no separate term for one bond within that reach, at 7.68 Å, so its coupling is either missing or taken in by others. The fit misses the energies by 0.35 meV per spin, where those energies span 4.0 meV per spin. The spins are Ag 1.0 μB, by the orders' net moments. Divalent silver is like divalent copper, for which KCuF₃ came out over four times too warm, and it has hardly been tested here.", "The chief couplings in meV, each with the first atom's number of such neighbours and how their spins lie: Ag–Ag +1.51 (2 at 5.76 Å, parallel), −0.24 (2 at 6.19 Å, parallel), −0.46 (2 at 6.47 Å, opposed), −0.28 (2 at 6.64 Å, opposed).", "All of one atom's couplings add up to: Ag +3.99 meV. In such a sum each counts as positive where it favours this order. In the model, parallel spins lie 1.5 meV per spin above this order, with the structure held.", "Cooled in UppASD, the model ends in a spiral or canted state, 0.06 meV per spin below this order. That gain is 3.0% of the cooled state's energy. In that state the Ag–Ag pairs at 6.19 Å that are parallel in this order have a mean cosine of −0.09, and the Ag–Ag pairs at 6.64 Å that are opposed in this order have a mean cosine of −0.51. The gain is under twice what the fit misses its own energies by, so it doesn't show which state is really lower.", "In a classical Monte Carlo (UppASD) the cooled state orders at 7.8 K, against 16 K in mean field. That state isn't the collinear order that was calculated. The Curie–Weiss temperature is +4.1 K for these classical spins.", "The remaining notes are on the crystal's structure and ground state.", "Without a U, the gap in r²SCAN of a compound with moments on an open d shell can be several times too narrow."]}, "run_times": {"this_property": ["r²SCAN single point, 16 runs (spin-polarised): from 11 s (18 atoms, 60 k-points) to 81 s (36 atoms, 36 k-points) on 16 vCPUs, summing to 11 min.", "UppASD, classical Heisenberg Monte Carlo temperature scan with the model's ground state (4 spins and 16 couplings per cell, supercells of some thousands of spins): 22 s on 16 vCPUs (Intel Xeon).", "Together these used 3.1 vCPU-hours."]}}